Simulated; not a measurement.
{"formula": "YPdPt", "space_group": "Cmcm", "property": "optical response and colour of a metal", "method": {"name": "r²SCAN", "program": "dft", "known_error": "In our tests on 21 metals, its reflectance near 633 nm missed the measured one by 4 percentage points in the median, but by 19 to 28 in copper, TiN and AuAl₂, and in an earlier test by 38 in VN."}, "notes": ["The spectrum is that of independent particles, without local fields or spin–orbit coupling. The free electrons' damping isn't calculated, but taken as 0.1 eV. The transitions between bands are smeared by 0.1 eV, and their lifetimes, which would smooth peaks and dips, are left out.", "A reflectance is a flat surface's at normal incidence, and the colour is that of its mirror reflection in daylight. They and ε are means over polarisations. The film is free-standing and has that mean ε, and the sunlight is AM1.5G. The sphere is far smaller than the wavelength, and a value for a range is a mean over photon energy. The dip is the lowest clear local minimum from 390 to 750 nm, and its place is only rough.", "The lowest plasmon is taken as the first energy at which ε₁ rises through zero with an ε₂ under 2, or under 5 if that zero is sharp. The strongest peak of energy loss can lie far higher. Over 8 eV ε₁ often grazes zero, so the plasmon can be many eV wide, and another zero could have counted. Its energy hasn't been tested against measurement."], "values": {"unscreened_plasma_energy_of_free_electrons_eV": 4.57, "least_unscreened_plasma_energy_over_polarisations_eV": 4.13, "polarisation_of_plasmon_and_onset": "along c", "lowest_plasmon_eV": 11.69, "interband_onset_eV": null, "reflectance_percent": {"450 nm": 50, "550 nm": 46, "633 nm": 50, "650 nm": 52}, "permittivity_at_633_nm": {"ε1": -0.72, "ε2": 16}, "dip_in_reflectance": {"wavelength_nm": 560, "reflectance_percent": 46}, "interband_ε2": {"0.5 eV": 38, "0.75 eV": 43, "1 eV": 29, "1.25 eV": 24, "1.5 eV": 22, "2 eV": 15, "3 eV": 14, "5 eV": 7.1}, "plasmonic_quality_−ε1/ε2_at_633_nm": 0.05, "colour_CIELAB": {"L*": 75, "a*": 2, "b*": -3, "C*": 4}, "sunlight_absorbed_by_an_opaque_piece_percent": 44, "daylight_through_a_10_nm_film_percent": 29, "width_of_hyperbolic_range_eV": 0.0, "absorption_of_a_small_sphere_in_water_um2_per_um3": {"400 to 700 nm": 15, "700 to 1350 nm": 5.9}, "mean_interband_ε2_from_800_to_2500_nm": 31}, "structure": {"cell": {"a": 4.404, "b": 9.155, "c": 5.637}, "sites": [["Y", "4c", 0, 0.3076, 0.25], ["Pd", "4c", 0, 0.6069, 0.25], ["Pt", "4a", 0, 0, 0]], "relaxed_in": "r²SCAN", "starting_structure": "a calculated one from the Alexandria database"}, "ground_state": {"method": "r²SCAN", "program": "dft", "energy_above_hull_meV_per_atom": 41, "magnetic_order": "none"}, "notes_on_the_results": {"notes": ["The free electrons' plasma energy is 4.57 eV (4.6 along a, 4.1 along b and 4.9 along c). The plasmon is given for light polarised along c, where the crystal conducts best. That polarisation's ε₁ first rises through zero at 1.22 eV, but with an ε₂ of 28 that is too damped to count as a plasmon. The lowest zero that is sharp, or has little loss, is the plasmon at 11.69 eV.", "Up to 8 eV, the mean ε₂ of the transitions between bands has a local peak of 45 at 0.7 eV. For light polarised along c, the ε₂ of the transitions between bands is already over 1 at 0.3 eV, the lowest energy that is looked at, so no onset is given. A clear window, in which it stays under 1 just above the plasmon, is looked for only where the plasmon lies under 5 eV.", "At 633 nm, by axis, ε is −6.1 + 17i along a, 1.6 + 10i along b and 2.3 + 20i along c. Depending on the polarisation, it reflects 59% along a, 39% along b and 52% along c, a contrast of 20 points.", "The absorption of a small sphere of it in water has no strong, clear peak between 0.5 and 5 eV, but rises to 71 μm² per μm³ by 5 eV. The sphere's plasmon needs ε₁ near −3.5 and a small ε₂.", "From 1.16 eV to 4.49 eV, ε₁ is negative for one polarisation and positive for another, and that is the widest of several such stretches. But to count as hyperbolic it has to be larger in size than ε₂ in both, and no such range is 0.05 eV wide. Within that stretch it comes nearest at 2.04 eV, where ε is −5.5 + 16i along a, 3.2 + 9.0i along b and 2.6 + 20i along c."]}, "run_times": {"this_property": ["r²SCAN single point with independent-particle optics (6 atoms, 560 k-points, 280-point k-mesh for the optics, 112 bands, k·p interpolation between the k-points): 96 s on 4 vCPUs (AMD EPYC)."]}}